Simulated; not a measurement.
{"formula": "HfRhPdAu", "space_group": "Pmmm", "property": "vacancy", "of": {"defect": "Hf vacancy", "charge": 0}, "method": {"name": "r²SCAN supercell, relaxed in a fixed cell", "program": "dft", "known_error": "In 25 pure metals the vacancy's energy was 0.3 eV from the measured one on average and up to 1.1 eV off; no alloy or metallic compound was checked, and of magnetic compounds only two oxides, whose O vacancies were 0.3 and 0.9 eV too high."}, "notes": ["The values leave out spin–orbit coupling."], "values": {"formation_energy_with_its_atom_put_in_its_element_eV": null, "element_as": null, "change_of_net_moment_muB": null}, "structure": {"cell": {"a": 3.82, "b": 4.001, "c": 4.207}, "sites": [["Hf", "1a", 0, 0, 0], ["Rh", "1f", 0.5, 0.5, 0], ["Pd", "1d", 0.5, 0, 0.5], ["Au", "1g", 0, 0.5, 0.5]], "relaxed_in": "r²SCAN", "starting_structure": "a calculated one from the Alexandria database"}, "ground_state": {"method": "r²SCAN", "program": "dft", "energy_above_hull_meV_per_atom": 0, "magnetic_order": "none"}, "notes_on_the_results": {"notes": ["Its energy isn't settled. It seems to shift the Fermi level of so small a supercell, which can make its energy far too high. In a supercell of 48 atoms that repeats every 9.6 Å, the calculation gave 3.48 eV for the vacancy, against hcp Hf (space group P6_3/mmc). A lone vacancy's energy in this crystal may be very different, so nothing here counts as a value. A learned potential (PET-OMat) gave DFT its first guess.", "The remaining notes are on the crystal's structure and ground state.", "Spin–orbit coupling takes the ground state's density of states at the Fermi level from 0.13 to 0.10 per eV per atom."]}, "run_times": {"this_property": ["The learned potential PET-OMat, relaxations of a supercell with a vacancy (47 atoms, 1 defect position): 24 s on 16 vCPUs (AMD EPYC).", "r²SCAN relaxation in a fixed cell, 2 runs (3×3×3 k-mesh, 4 steps): 30 s (48 atoms) and 36 s (47 atoms) on 16 vCPUs.", "r²SCAN single point, 5 runs: from 21 s (4 atoms, 2,520 k-points) to 2.0 min (47 atoms, 210 k-points) on 16 vCPUs (AMD EPYC), summing to 4.3 min.", "r²SCAN single point (4 atoms, 324 k-points): 6 s on 4 vCPUs (AMD EPYC).", "Together these used 94 vCPU-minutes.", "Its runs, timed or not, include those on the perfect crystal, but not any shared ones behind its element's energy."]}}